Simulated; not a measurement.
{"formula": "Li2PbCeCl8", "space_group": "P-1", "property": "band gap", "method": {"name": "HSE06, without phonons or spin–orbit coupling, but for the values that name the coupling", "program": "dft", "known_error": "In our three tests on gaps that end in an empty f level, HSE06 without spin–orbit coupling lay 0 to 1.1 eV above the measured optical gap."}, "notes": ["HSE06's band edges were sought on its k-mesh, at points where the ground state's bands lie at or near their edges, and where its own levels pointed to a narrower gap. So a place that symmetry doesn't fix is usually taken from those bands, and is only rough.", "The change that spin–orbit coupling makes to the gap is from HSE06 made self-consistent with it.", "In our tests on five halides of Tl or Pb, HSE06's gap with the coupling was 0.4 to 1.0 eV narrower than the measured one.", "Coordinates of k are in the reciprocal axes of the conventional cell."], "structure": {"cell": {"a": 6.277, "b": 6.515, "c": 8.507, "alpha": 71.68, "beta": 90.36, "gamma": 79.2}, "sites": [["Li", "2i", 0.4573, 0.3568, 0.1738], ["Pb", "1a", 0, 0, 0], ["Ce", "1b", 0, 0, 0.5], ["Cl", "2i", 0.1183, 0.234, 0.6727], ["Cl", "2i", 0.0985, 0.2642, 0.2059], ["Cl", "2i", 0.3841, 0.7513, 0.5512], ["Cl", "2i", 0.4225, 0.7361, 0.0587]], "relaxed_in": "r²SCAN+rVV10", "starting_structure": "a calculated one from the Alexandria database"}, "values": {"band_gap_eV": 2.18, "gap_type": "indirect, but nearly direct", "valence_top_at": "near k = (−0.07, 0.17, 0.51)", "conduction_bottom_at": "zone-boundary point k = (0.5, 0.5, 0)", "least_direct_gap_eV": 2.19, "least_direct_gap_at": "near k = (−0.07, 0.17, 0.51)", "band_gap_with_spin_orbit_eV": 2.01, "least_direct_gap_with_spin_orbit_eV": 2.04}, "ground_state": {"method": "r²SCAN+rVV10", "program": "dft", "energy_above_hull_meV_per_atom": 61, "band_gap_eV": 1.04, "band_gap_with_spin_orbit_eV": 0.94, "magnetic_order": "none"}, "run_times": {"this_property": ["HSE06 single point with band energies (12 atoms, 48 k-points, bands at 5 k-points): 3.9 min on 32 vCPUs (Intel Xeon).", "HSE06 single point with band energies (12 atoms, 12 k-points, bands at 2 k-points): 68 s on 16 vCPUs (Intel Xeon).", "HSE06+SOC single point with band energies (12 atoms, 12 k-points, bands at 2 k-points): 7.9 min on 16 vCPUs (Intel Xeon).", "Together these used 4.5 vCPU-hours."]}}